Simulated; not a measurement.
{"formula": "C2H4N8O2Zn", "space_group": "C2/c", "property": "infrared spectrum", "method": {"name": "r²SCAN+rVV10, from the harmonic vibrations at Γ and the Born charges, with the response to a field in r²SCAN", "program": "dft", "known_error": "In our tests of r²SCAN on 200 measured infrared and Raman lines of 41 crystals, half of the frequencies were within 1.6% and nine in ten within 7%, soft ones worst, but no intensity was compared with a measurement."}, "notes": ["By symmetry, the optical modes are 25Ag + 26Bg, seen in Raman spectra alone; and 24Au + 24Bu, seen in infrared spectra alone.", "Only a few kinds of bond are examined in naming a mode's motion, so it may also stretch others.", "The lines are at their harmonic, transverse frequencies. Stability away from Γ wasn't calculated. Intensities are areas, averaged over directions and for a mole of the formula as it's written. A relative one has the largest as 100, and is null where symmetry forbids the line. Brackets give the direction of the field that is absorbed. Only the main shares of the kinetic energy are given.", "Harmonic stretches of bonds to H lie several per cent above the real ones.", "The remaining notes are on the crystal's structure and ground state.", "The gap in r²SCAN+rVV10 is typically 20 to 30% too narrow, by our tests."], "values": {"infrared_active_lines": 48, "strongest_line_cm-1": 3450, "its_intensity_km_per_mol": 2835, "total_intensity_km_per_mol": 10294, "highest_polar_longitudinal_frequency_cm-1": 3498, "lines": [{"frequency_cm-1": 68, "symmetry": "Bg", "relative_intensity": null, "raman_active": true, "kinetic_energy": "N 59%, O 25%", "motion": "shifts C₂N₈ groups"}, {"frequency_cm-1": 73, "symmetry": "Bg", "relative_intensity": null, "raman_active": true, "kinetic_energy": "N 46%, Zn 29%"}, {"frequency_cm-1": 81, "symmetry": "Au (∥ b)", "relative_intensity": 0, "raman_active": false, "kinetic_energy": "N 55%, O 41%", "motion": "turns C₂N₈ groups"}, {"frequency_cm-1": 100, "symmetry": "Bg", "relative_intensity": null, "raman_active": true, "kinetic_energy": "Zn 54%, N 20%, O 20%"}, {"frequency_cm-1": 111, "symmetry": "Bu (⊥ b)", "relative_intensity": 1, "raman_active": false, "kinetic_energy": "N 48%, Zn 31%"}, {"frequency_cm-1": 112, "symmetry": "Ag", "relative_intensity": null, "raman_active": true, "kinetic_energy": "N 72%, O 24%", "motion": "turns C₂N₈ groups"}, {"frequency_cm-1": 113, "symmetry": "Bg", "relative_intensity": null, "raman_active": true, "kinetic_energy": "N 60%, O 30%"}, {"frequency_cm-1": 130, "symmetry": "Ag", "relative_intensity": null, "raman_active": true, "kinetic_energy": "Zn 77%, N 19%"}, {"frequency_cm-1": 134, "symmetry": "Bu (⊥ b)", "relative_intensity": 3, "raman_active": false, "kinetic_energy": "N 60%, Zn 27%"}, {"frequency_cm-1": 136, "symmetry": "Bg", "relative_intensity": null, "raman_active": true, "kinetic_energy": "N 58%, O 20%, Zn 17%"}, {"frequency_cm-1": 137, "symmetry": "Bu (⊥ b)", "relative_intensity": 0, "raman_active": false, "kinetic_energy": "O 65%, N 22%", "motion": "shifts H₂O groups"}, {"frequency_cm-1": 141, "symmetry": "Ag", "relative_intensity": null, "raman_active": true, "kinetic_energy": "O 73%, N 18%", "motion": "shifts H₂O groups"}, {"frequency_cm-1": 142, "symmetry": "Au (∥ b)", "relative_intensity": 0, "raman_active": false, "kinetic_energy": "N 69%, O 29%"}, {"frequency_cm-1": 162, "symmetry": "Ag", "relative_intensity": null, "raman_active": true, "kinetic_energy": "N 68%, C 18%", "motion": "shifts C₂N₈ groups"}, {"frequency_cm-1": 169, "symmetry": "Bu (⊥ b)", "relative_intensity": 1, "raman_active": false, "kinetic_energy": "N 36%, Zn 36%, O 19%"}, {"frequency_cm-1": 186, "symmetry": "Bg", "relative_intensity": null, "raman_active": true, "kinetic_energy": "N 43%, C 25%, Zn 18%"}, {"frequency_cm-1": 186, "symmetry": "Bu (⊥ b)", "relative_intensity": 0, "raman_active": false, "kinetic_energy": "N 56%, C 22%"}, {"frequency_cm-1": 193, "symmetry": "Bg", "relative_intensity": null, "raman_active": true, "kinetic_energy": "Zn 55%, N 32%"}, {"frequency_cm-1": 196, "symmetry": "Ag", "relative_intensity": null, "raman_active": true, "kinetic_energy": "N 79%, O 18%", "motion": "bends C₂N₈ groups"}, {"frequency_cm-1": 198, "symmetry": "Au (∥ b)", "relative_intensity": 4, "raman_active": false, "kinetic_energy": "Zn 59%, N 27%"}, {"frequency_cm-1": 208, "symmetry": "Au (∥ b)", "relative_intensity": 0, "raman_active": false, "kinetic_energy": "N 69%, O 25%"}, {"frequency_cm-1": 216, "symmetry": "Ag", "relative_intensity": null, "raman_active": true, "kinetic_energy": "O 64%, N 25%", "motion": "shifts H₂O groups"}, {"frequency_cm-1": 221, "symmetry": "Bg", "relative_intensity": null, "raman_active": true, "kinetic_energy": "N 70%, O 18%"}, {"frequency_cm-1": 227, "symmetry": "Bu (⊥ b)", "relative_intensity": 1, "raman_active": false, "kinetic_energy": "N 75%"}, {"frequency_cm-1": 236, "symmetry": "Bu (⊥ b)", "relative_intensity": 2, "raman_active": false, "kinetic_energy": "O 58%, N 27%", "motion": "shifts H₂O groups"}, {"frequency_cm-1": 237, "symmetry": "Au (∥ b)", "relative_intensity": 1, "raman_active": false, "kinetic_energy": "N 43%, O 26%, C 21%"}, {"frequency_cm-1": 245, "symmetry": "Ag", "relative_intensity": null, "raman_active": true, "kinetic_energy": "N 63%, C 17%", "motion": "bends C₂N₈ groups"}, {"frequency_cm-1": 264, "symmetry": "Bg", "relative_intensity": null, "raman_active": true, "kinetic_energy": "O 55%, N 34%", "motion": "shifts H₂O groups"}, {"frequency_cm-1": 271, "symmetry": "Au (∥ b)", "relative_intensity": 3, "raman_active": false, "kinetic_energy": "N 48%, O 37%"}, {"frequency_cm-1": 337, "symmetry": "Au (∥ b)", "relative_intensity": 0, "raman_active": false, "kinetic_energy": "O 82%", "motion": "shifts H₂O groups"}, {"frequency_cm-1": 372, "symmetry": "Ag", "relative_intensity": null, "raman_active": true, "kinetic_energy": "O 71%, N 19%", "motion": "shifts H₂O groups"}, {"frequency_cm-1": 388, "symmetry": "Bg", "relative_intensity": null, "raman_active": true, "kinetic_energy": "O 72%, Zn 19%", "motion": "shifts H₂O groups"}, {"frequency_cm-1": 397, "symmetry": "Bu (⊥ b)", "relative_intensity": 2, "raman_active": false, "kinetic_energy": "O 70%, Zn 17%", "motion": "shifts H₂O groups"}, {"frequency_cm-1": 405, "symmetry": "Ag", "relative_intensity": null, "raman_active": true, "kinetic_energy": "N 67%, C 26%", "motion": "bends C₂N₈ groups"}, {"frequency_cm-1": 410, "symmetry": "Au (∥ b)", "relative_intensity": 0, "raman_active": false, "kinetic_energy": "N 71%, C 28%", "motion": "bends C₂N₈ groups"}, {"frequency_cm-1": 469, "symmetry": "Ag", "relative_intensity": null, "raman_active": true, "kinetic_energy": "N 91%", "motion": "bends C₂N₈ groups"}, {"frequency_cm-1": 475, "symmetry": "Au (∥ b)", "relative_intensity": 0, "raman_active": false, "kinetic_energy": "N 85%", "motion": "bends C₂N₈ groups"}, {"frequency_cm-1": 498, "symmetry": "Bu (⊥ b)", "relative_intensity": 3, "raman_active": false, "kinetic_energy": "N 70%, C 21%", "motion": "bends C₂N₈ groups"}, {"frequency_cm-1": 501, "symmetry": "Bg", "relative_intensity": null, "raman_active": true, "kinetic_energy": "N 73%, C 22%", "motion": "bends C₂N₈ groups"}, {"frequency_cm-1": 619, "symmetry": "Bu (⊥ b)", "relative_intensity": 24, "raman_active": false, "kinetic_energy": "H 90%", "motion": "turns H₂O groups"}, {"frequency_cm-1": 625, "symmetry": "Au (∥ b)", "relative_intensity": 5, "raman_active": false, "kinetic_energy": "H 97%", "motion": "turns H₂O groups"}, {"frequency_cm-1": 635, "symmetry": "Ag", "relative_intensity": null, "raman_active": true, "kinetic_energy": "H 93%", "motion": "turns H₂O groups"}, {"frequency_cm-1": 640, "symmetry": "Bg", "relative_intensity": null, "raman_active": true, "kinetic_energy": "H 96%", "motion": "turns H₂O groups"}, {"frequency_cm-1": 682, "symmetry": "Bu (⊥ b)", "relative_intensity": 2, "raman_active": false, "kinetic_energy": "H 91%", "motion": "turns H₂O groups"}, {"frequency_cm-1": 685, "symmetry": "Bg", "relative_intensity": null, "raman_active": true, "kinetic_energy": "H 91%", "motion": "turns H₂O groups"}, {"frequency_cm-1": 692, "symmetry": "Ag", "relative_intensity": null, "raman_active": true, "kinetic_energy": "H 91%", "motion": "turns H₂O groups"}, {"frequency_cm-1": 694, "symmetry": "Au (∥ b)", "relative_intensity": 26, "raman_active": false, "kinetic_energy": "H 92%", "motion": "turns H₂O groups"}, {"frequency_cm-1": 738, "symmetry": "Au (∥ b)", "relative_intensity": 0, "raman_active": false, "kinetic_energy": "N 98%", "motion": "bends C₂N₈ groups"}, {"frequency_cm-1": 739, "symmetry": "Ag", "relative_intensity": null, "raman_active": true, "kinetic_energy": "N 96%", "motion": "bends C₂N₈ groups"}, {"frequency_cm-1": 744, "symmetry": "Bu (⊥ b)", "relative_intensity": 0, "raman_active": false, "kinetic_energy": "N 97%", "motion": "bends C₂N₈ groups"}, {"frequency_cm-1": 745, "symmetry": "Bg", "relative_intensity": null, "raman_active": true, "kinetic_energy": "N 99%", "motion": "bends C₂N₈ groups"}, {"frequency_cm-1": 749, "symmetry": "Bu (⊥ b)", "relative_intensity": 0, "raman_active": false, "kinetic_energy": "N 54%, C 45%", "motion": "bends C₂N₈ groups"}, {"frequency_cm-1": 753, "symmetry": "Bg", "relative_intensity": null, "raman_active": true, "kinetic_energy": "N 54%, C 45%", "motion": "bends C₂N₈ groups"}, {"frequency_cm-1": 793, "symmetry": "Ag", "relative_intensity": null, "raman_active": true, "kinetic_energy": "C 65%, N 34%", "motion": "bends C₂N₈ groups"}, {"frequency_cm-1": 794, "symmetry": "Au (∥ b)", "relative_intensity": 0, "raman_active": false, "kinetic_energy": "C 66%, N 34%", "motion": "bends C₂N₈ groups"}, {"frequency_cm-1": 833, "symmetry": "Bu (⊥ b)", "relative_intensity": 2, "raman_active": false, "kinetic_energy": "H 95%", "motion": "turns H₂O groups"}, {"frequency_cm-1": 838, "symmetry": "Bg", "relative_intensity": null, "raman_active": true, "kinetic_energy": "H 95%", "motion": "turns H₂O groups"}, {"frequency_cm-1": 853, "symmetry": "Au (∥ b)", "relative_intensity": 0, "raman_active": false, "kinetic_energy": "H 96%", "motion": "turns H₂O groups"}, {"frequency_cm-1": 853, "symmetry": "Ag", "relative_intensity": null, "raman_active": true, "kinetic_energy": "H 96%", "motion": "turns H₂O groups"}, {"frequency_cm-1": 1047, "symmetry": "Bu (⊥ b)", "relative_intensity": 2, "raman_active": false, "kinetic_energy": "N 75%, C 25%", "motion": "bends C₂N₈ groups"}, {"frequency_cm-1": 1047, "symmetry": "Bg", "relative_intensity": null, "raman_active": true, "kinetic_energy": "N 74%, C 25%", "motion": "bends C₂N₈ groups"}, {"frequency_cm-1": 1084, "symmetry": "Bu (⊥ b)", "relative_intensity": 0, "raman_active": false, "kinetic_energy": "N 92%", "motion": "bends C₂N₈ groups"}, {"frequency_cm-1": 1084, "symmetry": "Bg", "relative_intensity": null, "raman_active": true, "kinetic_energy": "N 92%", "motion": "bends C₂N₈ groups"}, {"frequency_cm-1": 1101, "symmetry": "Ag", "relative_intensity": null, "raman_active": true, "kinetic_energy": "N 93%", "motion": "bends C₂N₈ groups"}, {"frequency_cm-1": 1105, "symmetry": "Au (∥ b)", "relative_intensity": 1, "raman_active": false, "kinetic_energy": "N 94%", "motion": "bends C₂N₈ groups"}, {"frequency_cm-1": 1117, "symmetry": "Au (∥ b)", "relative_intensity": 0, "raman_active": false, "kinetic_energy": "N 97%"}, {"frequency_cm-1": 1118, "symmetry": "Ag", "relative_intensity": null, "raman_active": true, "kinetic_energy": "N 97%"}, {"frequency_cm-1": 1126, "symmetry": "Bg", "relative_intensity": null, "raman_active": true, "kinetic_energy": "N 100%", "motion": "stretches N–N antisymmetrically"}, {"frequency_cm-1": 1132, "symmetry": "Bu (⊥ b)", "relative_intensity": 0, "raman_active": false, "kinetic_energy": "N 99%", "motion": "stretches N–N antisymmetrically"}, {"frequency_cm-1": 1151, "symmetry": "Au (∥ b)", "relative_intensity": 0, "raman_active": false, "kinetic_energy": "N 100%", "motion": "stretches N–N antisymmetrically"}, {"frequency_cm-1": 1151, "symmetry": "Ag", "relative_intensity": null, "raman_active": true, "kinetic_energy": "N 100%", "motion": "stretches N–N antisymmetrically"}, {"frequency_cm-1": 1196, "symmetry": "Bu (⊥ b)", "relative_intensity": 0, "raman_active": false, "kinetic_energy": "N 99%", "motion": "stretches N–N"}, {"frequency_cm-1": 1197, "symmetry": "Bg", "relative_intensity": null, "raman_active": true, "kinetic_energy": "N 99%", "motion": "stretches N–N"}, {"frequency_cm-1": 1209, "symmetry": "Ag", "relative_intensity": null, "raman_active": true, "kinetic_energy": "N 99%", "motion": "stretches N–N"}, {"frequency_cm-1": 1211, "symmetry": "Au (∥ b)", "relative_intensity": 2, "raman_active": false, "kinetic_energy": "N 98%", "motion": "stretches N–N"}, {"frequency_cm-1": 1238, "symmetry": "Bu (⊥ b)", "relative_intensity": 2, "raman_active": false, "kinetic_energy": "N 90%", "motion": "stretches N–N symmetrically"}, {"frequency_cm-1": 1239, "symmetry": "Bg", "relative_intensity": null, "raman_active": true, "kinetic_energy": "N 91%", "motion": "stretches N–N symmetrically"}, {"frequency_cm-1": 1268, "symmetry": "Ag", "relative_intensity": null, "raman_active": true, "kinetic_energy": "N 100%", "motion": "stretches N–N symmetrically"}, {"frequency_cm-1": 1269, "symmetry": "Au (∥ b)", "relative_intensity": 0, "raman_active": false, "kinetic_energy": "N 100%", "motion": "stretches N–N symmetrically"}, {"frequency_cm-1": 1357, "symmetry": "Bg", "relative_intensity": null, "raman_active": true, "kinetic_energy": "N 53%, C 47%", "motion": "stretches C–N symmetrically"}, {"frequency_cm-1": 1359, "symmetry": "Bu (⊥ b)", "relative_intensity": 2, "raman_active": false, "kinetic_energy": "N 54%, C 46%", "motion": "stretches C–N symmetrically"}, {"frequency_cm-1": 1370, "symmetry": "Ag", "relative_intensity": null, "raman_active": true, "kinetic_energy": "C 57%, N 43%", "motion": "stretches C–N antisymmetrically"}, {"frequency_cm-1": 1375, "symmetry": "Au (∥ b)", "relative_intensity": 3, "raman_active": false, "kinetic_energy": "C 57%, N 43%", "motion": "stretches C–N antisymmetrically"}, {"frequency_cm-1": 1468, "symmetry": "Bu (⊥ b)", "relative_intensity": 0, "raman_active": false, "kinetic_energy": "C 66%, N 34%", "motion": "stretches C–N antisymmetrically"}, {"frequency_cm-1": 1471, "symmetry": "Bg", "relative_intensity": null, "raman_active": true, "kinetic_energy": "C 66%, N 34%", "motion": "stretches C–N antisymmetrically"}, {"frequency_cm-1": 1586, "symmetry": "Bg", "relative_intensity": null, "raman_active": true, "kinetic_energy": "H 93%", "motion": "bends H₂O groups"}, {"frequency_cm-1": 1598, "symmetry": "Bu (⊥ b)", "relative_intensity": 5, "raman_active": false, "kinetic_energy": "H 93%", "motion": "bends H₂O groups"}, {"frequency_cm-1": 1629, "symmetry": "Au (∥ b)", "relative_intensity": 0, "raman_active": false, "kinetic_energy": "C 90%", "motion": "stretches C–N symmetrically"}, {"frequency_cm-1": 1630, "symmetry": "Ag", "relative_intensity": null, "raman_active": true, "kinetic_energy": "C 89%", "motion": "stretches C–N symmetrically"}, {"frequency_cm-1": 1647, "symmetry": "Au (∥ b)", "relative_intensity": 1, "raman_active": false, "kinetic_energy": "H 91%", "motion": "bends H₂O groups"}, {"frequency_cm-1": 1647, "symmetry": "Ag", "relative_intensity": null, "raman_active": true, "kinetic_energy": "H 91%", "motion": "bends H₂O groups"}, {"frequency_cm-1": 3329, "symmetry": "Ag", "relative_intensity": null, "raman_active": true, "kinetic_energy": "H 95%", "motion": "stretches O–H"}, {"frequency_cm-1": 3332, "symmetry": "Au (∥ b)", "relative_intensity": 35, "raman_active": false, "kinetic_energy": "H 95%", "motion": "stretches O–H"}, {"frequency_cm-1": 3335, "symmetry": "Bu (⊥ b)", "relative_intensity": 48, "raman_active": false, "kinetic_energy": "H 94%", "motion": "stretches O–H"}, {"frequency_cm-1": 3335, "symmetry": "Bg", "relative_intensity": null, "raman_active": true, "kinetic_energy": "H 95%", "motion": "stretches O–H"}, {"frequency_cm-1": 3429, "symmetry": "Bu (⊥ b)", "relative_intensity": 76, "raman_active": false, "kinetic_energy": "H 93%", "motion": "stretches O–H"}, {"frequency_cm-1": 3433, "symmetry": "Ag", "relative_intensity": null, "raman_active": true, "kinetic_energy": "H 93%", "motion": "stretches O–H"}, {"frequency_cm-1": 3435, "symmetry": "Bg", "relative_intensity": null, "raman_active": true, "kinetic_energy": "H 93%", "motion": "stretches O–H"}, {"frequency_cm-1": 3450, "symmetry": "Au (∥ b)", "relative_intensity": 100, "raman_active": false, "kinetic_energy": "H 93%", "motion": "stretches O–H"}]}, "structure": {"cell": {"a": 10.687, "b": 10.424, "c": 7.486, "beta": 127.69}, "sites": [["Zn", "4e", 0, 0.2138, 0.25], ["C", "8f", 0.0835, 0.4943, 0.3418], ["O", "8f", 0.005, 0.2211, 0.5284], ["N", "8f", 0.1638, 0.3842, 0.4025], ["N", "8f", 0.1755, 0.4093, 0.9759], ["N", "8f", 0.1834, 0.038, 0.8757], ["N", "8f", 0.1906, 0.0848, 0.42], ["H", "8f", 0.0458, 0.1504, 0.6367], ["H", "8f", 0.0771, 0.2686, 0.9779]], "relaxed_in": "r²SCAN+rVV10", "starting_structure": "a measured one from the Crystallography Open Database"}, "ground_state": {"method": "r²SCAN+rVV10", "program": "dft", "energy_above_hull_meV_per_atom": 230, "magnetic_order": "none"}, "notes_on_the_results": {"notes": ["The Born charges, as means over directions and each element's atoms, are 2.46 for Zn, 0.35 for C, −1.31 for O, −0.42 for N and 0.70 for H. A line's dipole needn't follow from the mean Born charges, since their principal values run from −1.78 to −0.90 for O, from −0.97 to 0.14 for N and from 0.27 to 1.43 for H."]}, "run_times": {"this_property": ["r²SCAN+rVV10 finite-difference Γ-point phonons with their ground state (34 atoms, 3×3×3 k-mesh): 3.5 min on 16 vCPUs (Intel Xeon).", "r²SCAN DFPT permittivity and Born charges with their ground state (34 atoms, 3×3×3 k-mesh, further k-points of its own for the field's response): 11 s on 16 vCPUs (AMD EPYC).", "Together these used 59 vCPU-minutes."]}}